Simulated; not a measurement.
{"formula": "CsZnF4", "space_group": "C2/c", "property": "orbital make-up of the electronic states", "method": {"name": "r²SCAN, with Löwdin's projections of the states", "program": "our DFT code", "known_error": "In our tests on 61 crystals, our DFT code and VASP agreed within 0.05 eV on a centre and 1 point on a share nine times in ten, but another choice of orbitals often changes a share by 10 to 60% of itself, and typically moves a centre by 0.1 eV, or by 0.3 for an early metal's d and 0.7 for a metal's p."}, "notes": ["Our DFT code projects the states on free atoms' orbitals, made orthogonal by Löwdin's method, and our own script averages over energy, so counts and shares are approximate.", "A shell's centre is the mean energy of the middle 80% of its filled states, over all its element's atoms, and its marks are the means around their 10% and 90% points. Its count includes its share of the bonds, so a formally empty shell has one too.", "What a shell has below the lowest energy that is counted, as in the 2s bands of N, O and F, is left out, so its count can be short.", "In our tests against measurement (in arXiv:1505.05245 and arXiv:2007.11150), r²SCAN put the d states of Zn and Cd 1.6 to 3.2 eV too high.", "Energies are from the valence-band top, and states are counted down to −12 eV, or −17 for Cs 5p and Zn 3d. A shell may have gaps between its marks, so its centre is a mean and needn't be a level. Weight in a distant band can pull a mark far out, and the centre too.", "The shares of the highest filled and the lowest empty state are means over any states that are degenerate with them. Those within 0.3 eV can differ, since a flatter band nearby can outweigh that state.", "The rest of the states lies in shells that aren't named, such as most elements' outer s, or in no orbital, as between the atoms. Most metals' empty p shells aren't projected on, so their neighbours' counts and shares take in part of that weight.", "The empty d shell of Cs isn't projected on, so the other atoms' shares take in part of that weight.", "These states are calculated without spin–orbit coupling, which would split Cs 5p.", "The remaining notes are on the crystal's structure and ground state.", "r²SCAN can choose the wrong magnetic order, or give one to a crystal that really has none."], "caution": "The crystal's structure or ground state is in some doubt; see the notes after the results.", "values": {"filled_shells": {"Cs 5p": {"electrons_per_atom": 6.0, "centre_eV": -4.3, "lower_mark_eV": -5.0, "upper_mark_eV": -3.0}, "Zn 3d": {"electrons_per_atom": 9.6, "centre_eV": -4.49, "lower_mark_eV": -5.6, "upper_mark_eV": -1.9}, "F 2p": {"electrons_per_atom": 5.7, "centre_eV": -1.48, "lower_mark_eV": -4.4, "upper_mark_eV": -0.4}}, "shares_within_0.3_eV_of_the_valence_band_top_percent": {"F 2p": 81, "Zn 3d": 17, "the rest": 2}, "shares_within_0.3_eV_of_the_conduction_band_bottom_percent": {"F 2p": 71, "Zn 3d": 27, "the rest": 2}, "shares_of_the_highest_filled_state_percent": {"F 2p": 75, "Zn 3d": 24, "the rest": 1}, "shares_of_the_lowest_empty_state_percent": {"F 2p": 71, "Zn 3d": 27, "the rest": 2}}, "structure": {"cell": {"a": 13.642, "b": 5.638, "c": 5.552, "beta": 113.27}, "sites": [["Cs", "4e", 0, 0.238, 0.25], ["Zn", "4c", 0.25, 0.25, 0], ["F", "8f", 0.1039, 0.2769, 0.8488], ["F", "8f", 0.2368, 0.0449, 0.2546]], "relaxed_in": "r²SCAN", "starting_structure": "a calculated one from the Alexandria database"}, "ground_state": {"method": "r²SCAN", "program": "our DFT code", "energy_above_hull_meV_per_atom": 17, "magnetic_order": "antiferromagnetic"}, "notes_on_the_results": {"notes": ["The highest energy at which Cs 5p holds most of the states is −3.72 eV, with no empty range between that and the next filled states.", "The remaining notes are on the crystal's structure and ground state.", "Where a spin is spread over several atoms, as here, the gap in r²SCAN was typically about half of HSE06's in our tests."]}, "run_times": {"this_property": ["Our DFT code, r²SCAN single point with density of states (24 atoms, 90 k-points, 500-point k-mesh for the density of states, spin-polarised): 3.0 min on 16 vCPUs (Intel Xeon)."]}}